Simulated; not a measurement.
{"formula": "MgZnSeS", "space_group": "P3m1", "property": "dielectric response", "method": {"name": "r²SCAN perturbation theory, at 0 K", "program": "dft", "known_error": "In our tests against measurements, in r²SCAN, electronic permittivities of main-group and closed-shell compounds were typically 4% too high (65 crystals), and static ones under 20 were 4% off (85, mostly measured at room temperature)."}, "notes": ["The indices and the reflectance, at normal incidence, hold well below the gap and above the vibrations, and the polarisability is by Clausius and Mossotti's relation. A single permittivity is a mean over directions, and the single index and the reflectance follow from the mean electronic permittivity. The principal indices are listed lowest first, and the birefringence is their spread.", "Tensors have x along a and y in the plane of a and b, and a Born tensor is that of the atom at its site's listed position, with a row for each direction of the field.", "The listed frequencies are harmonic, at Γ and transverse, with each degenerate set given once. Stability away from Γ wasn't calculated.", "The static permittivity is for a cell that keeps its shape, so it leaves out any part from a piezoelectric strain.", "The remaining notes are on the crystal's structure and ground state.", "The gap in r²SCAN is typically 20 to 30% too narrow, by our tests."], "caution": "Some of these results are doubtful; see the notes after them.", "values": {"static_permittivity": 7.85, "electronic_permittivity": 4.92, "ionic_permittivity": 2.93, "refractive_index": 2.22, "principal_refractive_indices": [2.184, 2.235, 2.235], "birefringence": 0.051, "reflectance_below_the_gap": 0.143, "electronic_polarisability_Å3_per_formula_unit": 12.3, "static_permittivity_tensor": [[7.77, 0, 0], [0, 7.77, 0], [0, 0, 7.99]], "electronic_permittivity_tensor": [[4.99, 0, 0], [0, 4.99, 0], [0, 0, 4.77]], "born_charges_e": [{"site": "Mg", "mean": 1.97, "tensor": [[1.82, 0, 0], [0, 1.82, 0], [0, 0, 2.25]]}, {"site": "Zn", "mean": 1.98, "tensor": [[2.1, 0, 0], [0, 2.1, 0], [0, 0, 1.76]]}, {"site": "Se", "mean": -1.98, "tensor": [[-2.09, 0, 0], [0, -2.09, 0], [0, 0, -1.77]]}, {"site": "S", "mean": -1.97, "tensor": [[-1.83, 0, 0], [0, -1.83, 0], [0, 0, -2.24]]}], "infrared_active_frequencies_cm-1": [73, 186, 195, 274, 293, 349], "permittivity_that_each_adds": [0.0, 0.18, 1.12, 0.16, 0.73, 0.73], "other_optical_frequencies_cm-1": [], "highest_polar_longitudinal_frequency_cm-1": 389}, "structure": {"cell": {"a": 4.017, "c": 6.525}, "sites": [["Mg", "1a", 0, 0, 0], ["Zn", "1b", "1/3", "2/3", 0.4746], ["Se", "1a", 0, 0, 0.6025], ["S", "1b", "1/3", "2/3", 0.116]], "relaxed_in": "r²SCAN", "starting_structure": "a calculated one, made by putting other elements into a structure from the Materials Project or the Crystallography Open Database and relaxing it with the learned potential PET-OMat"}, "ground_state": {"method": "r²SCAN", "program": "dft", "energy_above_hull_meV_per_atom": 24, "magnetic_order": "none"}, "notes_on_the_results": {"notes": ["The k-mesh may be coarse for the vibrations. It wasn't refined further, since a small error in their forces would change the static permittivity by under 4%.", "Of the 2.93 that the ions add to the mean permittivity, 1.12 comes from the vibration at 195 cm⁻¹ (kinetic energy 52% Zn and 48% Se), 0.73 from that at 293 cm⁻¹ (72% S and 20% Mg) and 0.73 from that at 349 cm⁻¹ (55% Mg and 45% S). The lowest vibration that adds 0.1 or more is at 186 cm⁻¹ (50% Zn and 47% Se), and adds 0.18. The polar vibrations' mean frequency, weighted by what each adds and taken over inverse squares, is 238 cm⁻¹.", "The lowest optical vibration's kinetic energy is 39% S, 33% Mg, 15% Zn and 13% Se, and the highest one's 55% Mg and 45% S."]}, "run_times": {"this_property": ["r²SCAN DFPT Γ-point phonons, permittivity and Born charges with their ground state (4 atoms, 196 k-points, further k-points of its own for the field's response): 39 s on 4 vCPUs (AMD EPYC)."]}}